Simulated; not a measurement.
{"material": "amorphous B₄₇N₂₉Si₂₄ at 2.443 g/cm³", "nominal_atomic_percent": {"B": 47.0, "N": 29.0, "Si": 24.0}, "how_its_cells_were_made": "Learned potentials (NEPs) cooled 6 melts of about 100 atoms (starting temperature 3300 to 3900 K) at 7.3 to 140 K/ps, at the stated density. Of several coolings of each, the amorphous one of lowest energy was annealed by the learned potential PET-MAD. The amorphous ones were 5 from NEP89. VASP, in r²SCAN+rVV10 without spin, then relaxed each glass's atoms at 0 K. Springs hindered gas molecules from forming while it was hot. The density is an input. So fast a quench leaves far more dangling bonds than a real film has, and the composition may really crystallise or unmix.", "remarks": ["Some of these results are doubtful; see the notes after them."], "cell": "Number 1 of 5. One cell's values scatter about the glass's.", "atoms_in_the_cell": {"B": 47, "N": 29, "Si": 24}, "structure": {"method": "A learned potential's quench, last relaxed in r²SCAN+rVV10 by our DFT code.", "cubic_cell_side_angstrom": 10.259, "positions_angstrom": {"B": [[5.69, 3.81, 1.81], [3.88, 1.38, 2.25], [9.03, 6.52, 2.44], [6.56, 9.83, 1.27], [10.06, 3.28, 9.33], [1.36, 9.35, 0.26], [0.67, 3.41, 6.34], [2.61, 7.72, 7.15], [5.39, 0.08, 0.01], [0.66, 7.74, 3.68], [4.65, 1.53, 0.69], [6.96, 2.77, 8.34], [6.41, 1.25, 0.86], [9.83, 0.1, 6.99], [9.79, 0.77, 9.71], [2.83, 9.68, 8.75], [6.82, 7.09, 0.57], [6.08, 10.05, 8.67], [9.85, 4.52, 7.1], [8.48, 3.94, 2.91], [7.63, 8.63, 0.9], [0.84, 6.96, 1.22], [7.79, 4.18, 8.42], [2.23, 3.24, 2.05], [5.51, 2.07, 2.14], [6.81, 4.52, 2.79], [1.8, 4.85, 0.03], [2.21, 6.68, 5.43], [6.37, 4.01, 7.38], [0.31, 0.06, 3.64], [7.67, 7.25, 1.96], [2.26, 1.63, 4.0], [5.8, 9.55, 2.77], [2.17, 7.32, 9.48], [0.26, 2.73, 3.64], [3.68, 0.11, 0.72], [6.84, 5.55, 7.94], [4.91, 9.07, 1.19], [1.89, 3.3, 8.23], [0.37, 4.74, 2.12], [2.64, 5.43, 7.97], [6.63, 0.81, 2.55], [1.43, 9.18, 5.49], [7.92, 5.84, 1.02], [6.08, 8.59, 7.85], [7.47, 4.19, 1.32], [5.15, 0.83, 3.41]], "N": [[1.54, 7.89, 0.4], [10.22, 7.57, 2.32], [0.89, 9.06, 4.17], [1.22, 3.64, 9.43], [9.28, 4.17, 8.4], [0.59, 3.6, 4.92], [0.89, 3.5, 2.44], [9.48, 5.19, 3.06], [0.08, 9.97, 0.38], [2.56, 8.28, 8.43], [2.93, 4.15, 1.01], [0.87, 5.55, 1.06], [0.85, 1.34, 3.86], [2.53, 10.11, 10.09], [2.6, 8.29, 5.75], [2.98, 1.28, 5.18], [2.28, 5.91, 9.28], [2.44, 6.34, 6.86], [8.99, 2.72, 3.39], [1.05, 6.57, 4.5], [2.88, 2.26, 2.81], [9.33, 10.19, 2.93], [3.09, 4.06, 7.8], [9.26, 5.42, 6.12], [0.93, 10.02, 6.55], [3.29, 0.34, 7.73], [9.42, 2.18, 10.05], [1.31, 2.41, 7.18], [9.36, 0.4, 8.34]], "Si": [[10.24, 5.2, 4.71], [4.74, 1.51, 5.24], [6.26, 8.11, 4.08], [2.13, 1.0, 6.68], [8.18, 6.17, 9.32], [4.82, 7.1, 0.7], [8.21, 0.35, 5.79], [3.92, 5.45, 4.35], [5.38, 3.79, 5.57], [7.61, 8.46, 9.19], [9.34, 9.15, 1.6], [7.22, 8.54, 6.15], [8.25, 1.14, 3.54], [7.73, 6.25, 6.24], [4.64, 3.34, 8.2], [3.75, 9.61, 2.75], [7.59, 0.95, 7.91], [7.7, 2.62, 0.08], [4.44, 3.4, 0.22], [5.65, 6.9, 8.78], [4.19, 5.17, 1.99], [3.94, 7.97, 4.54], [4.85, 1.09, 7.62], [6.42, 5.73, 4.3]]}}, "density": {"method": "It's an input.", "g_per_cm3": 2.44}, "pressure": {"method": "The static pressure at that density, in r²SCAN+rVV10 by our DFT code.", "known_error": "It was within 1.5 GPa of VASP's in 19 films. It depends on the quench, and isn't a prediction of a deposited film's stress.", "gpa": 1.1}, "thermal_conductivity": {"method": "Calculated by the harmonic theory of Allen and Feldman, in r²SCAN+rVV10 without spin, by our plane-wave PAW DFT code. That relaxed the cell's atoms again at its volume, to 0.003 eV/Å, and found its force constants by perturbation theory, at 500 eV and the k-point (¼, ¼, ¼). They were interpolated to 4×4×4 wavevectors. The long-ranged forces of the Born charges are left out in this cell, and the levels there are smeared by 0.05 eV. A mode's diffusivity sums its couplings to the others by the heat flux, and we gave that sum's delta function a Gaussian's standard deviation of 1.9 meV, which is four spacings of the lower half of the modes. The modes have Bose–Einstein statistics, and the structure is frozen at every temperature. Anharmonicity, the long free paths of sound waves, any electrons' heat and a film's interfaces are left out.", "known_error": "It failed its check, and can read far too low. For 17 films of silicon nitride, silicon and carbon at room temperature, it gave a median 0.7 of the measured value, and 0.4 to 1.0 for eight in ten. It told them apart no better than one constant does. Hydrogenated silicon came out at a third of the measured value, and a bulk diamond-like carbon at under a tenth. Three carbon films read 0.8 to 1.5 at room temperature, and 0.4 to 0.9 at 100 K.", "cautions": ["Some of these results are doubtful; see the notes after them."], "at_300_k_w_per_m_k": 1.03, "along_x_y_and_z_at_300_k_w_per_m_k": [0.792, 1.22, 1.06], "by_temperature_w_per_m_k": {"100 K": 0.394, "150 K": 0.617, "200 K": 0.791, "250 K": 0.924, "300 K": 1.03, "400 K": 1.16, "500 K": 1.25, "600 K": 1.3}, "notes_on_the_results": {"cautions": ["In this cell, halving or doubling the Gaussian changes the value at 100 K by 11%.", "Its response to a field was very uneven, or off by over 10% by the program's estimate, so it was run again without the field."]}}, "notes_on_the_results": {"remarks": ["1 of the 6 melts ended with crystallites or stacked layers, and is left out."]}, "run_times": ["r²SCAN+rVV10 relaxation, perturbation theory with a field and Allen–Feldman sums in our DFT code (100 atoms): 419 s on 16 vCPUs (AMD EPYC).", "r²SCAN+rVV10 relaxation, perturbation theory and Allen–Feldman sums in our DFT code (100 atoms): 381 s on 16 vCPUs (AMD EPYC)."]}